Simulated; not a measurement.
{"formula": "Mg5ZrZn6", "space_group": "Cmmm", "property": "orbital make-up of the electronic states", "method": {"name": "r²SCAN, with Löwdin's projections of the states", "program": "our DFT code", "known_error": "In our tests on 61 crystals, our DFT code and VASP agreed within 0.05 eV on a centre and 1 point on a share nine times in ten, but another choice of orbitals often changes a share by 10 to 60% of itself, and typically moves a centre by 0.1 eV, or by 0.3 for an early metal's d and 0.7 for a metal's p."}, "notes": ["Our DFT code projects the states on free atoms' orbitals, made orthogonal by Löwdin's method, and our own script averages over energy, so counts and shares are approximate.", "A shell's centre is the mean energy of the middle 80% of its filled states, over all its element's atoms, and its marks are the means around their 10% and 90% points. Its count includes its share of the bonds, so a formally empty shell has one too.", "In our tests against measurement (in arXiv:1505.05245 and arXiv:2007.11150), r²SCAN put the d states of Zn and Cd 1.6 to 3.2 eV too high.", "Energies are from the Fermi level, and states are counted down to −17 eV. A shell may have gaps between its marks, so its centre is a mean and needn't be a level. Weight in a distant band can pull a mark far out, and the centre too.", "Densities of states are of both spins, and are converged to about 5%, except beside narrow peaks and in dips. Those at the Fermi level are averaged over about 0.1 eV, so beside a steep edge they take in its tail."], "caution": "Some of these results are doubtful; see the notes after them.", "values": {"filled_shells": {"Zr 4d": {"electrons_per_atom": 4.1, "centre_eV": -1.81, "lower_mark_eV": -5.0, "upper_mark_eV": -0.3}, "Zn 3d": {"electrons_per_atom": 10.0, "centre_eV": -7.57, "lower_mark_eV": -7.8, "upper_mark_eV": -7.4}}, "states_at_the_fermi_level_per_eV_per_atom": 0.33, "mean_states_per_eV_per_atom_in_ranges_from_the_fermi_level": {"−1.5 to 0 eV": 0.38, "−0.3 to 0 eV": 0.33, "0 to 0.3 eV": 0.34, "0 to 1.5 eV": 0.34}, "shares_at_the_fermi_level_percent": {"Zr 4d": 31, "Zn 3d": 1, "the rest": 67}, "states_at_the_fermi_level_per_eV_per_atom_of_its_element": {"Zr 4d": 1.24, "Zn 3d": 0.007}}, "structure": {"cell": {"a": 4.509, "b": 13.792, "c": 6.74}, "sites": [["Mg", "2a", 0, 0, 0], ["Mg", "4i", 0, 0.3295, 0], ["Mg", "4j", 0, 0.3354, 0.5], ["Zr", "2d", 0, 0, 0.5], ["Zn", "4l", 0, 0.5, 0.2381], ["Zn", "8n", 0, 0.1668, 0.2533]], "relaxed_in": "r²SCAN", "starting_structure": "a calculated one from the Alexandria database"}, "ground_state": {"method": "r²SCAN", "program": "our DFT code", "energy_above_hull_meV_per_atom": 66, "magnetic_order": "none"}, "notes_on_the_results": {"notes": ["Within 1.5 eV of the Fermi level the density of states, per eV and atom and averaged over about 0.1 eV, is highest (0.44) at −0.45 eV. Within 1.5 eV of the Fermi level it is lowest (0.29) at +0.40 eV.", "The rest of the states lies in shells that aren't named, such as most elements' outer s, or in no orbital, as between the atoms. At the Fermi level it is so large that the named shells are a poor description. Most metals' empty p shells aren't projected on, so their neighbours' counts and shares take in part of that weight.", "The remaining notes are on the crystal's structure and ground state.", "The crystal's relaxation began in space group P2/m with 12 atoms in the primitive cell, and ended within 0.03 Å of the higher symmetry of space group Cmmm."]}, "run_times": {"this_property": ["Our DFT code, r²SCAN single point with density of states (12 atoms, 240 k-points, 1,500-point k-mesh for the density of states): 42 s on 16 vCPUs (AMD EPYC)."]}}